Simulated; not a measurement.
{"formula": "Bi2Ge3Te6", "space_group": "R-3m", "property": "Seebeck coefficient against doping and temperature", "of": {"carriers": "electrons"}, "method": {"name": "Boltzmann equation at a constant relaxation time, on HSE06's bands with spin–orbit coupling, as our own script fitted them to its levels and r²SCAN's", "program": "The DFT code and BoltzTraP2 26.3.1", "known_error": "In our tests on five undoped semimetals at 300 K, it had the wrong sign in two, and missed the measured coefficients by 8 to 79 μV/K, while it gave another, Fe₂VAl, a false gap of about 1 eV. In later tests with the DFT code on ScAs and WSi₂, whose bands overlap by over 1 eV, it had the right signs, and missed their small coefficients by up to 7 μV/K. In our tests on 16 doped crystals with gaps under 1 eV in r²SCAN, it missed 66 measured coefficients by 20 μV/K in the median, and nine in ten by under 70. Our checks add no k-points between the lines that a note describes, so a value can occasionally be off by several times what they show, above all where many bands cross near an edge, as in a supercell."}, "notes": ["Each mass is that of one parabolic band with as many electrons and the same conductivity or Seebeck coefficient. Those are of the electrons alone, and count the undoped crystal's own among them.", "While one sign of carrier conducts, the coefficient depends on how the relaxation time changes with energy, and not on its length. The second set of values has scattering in proportion to the density of states, which in doped crystals missed measurements by more, nearly always falling short, and sometimes had the wrong sign.", "Doping only moves the Fermi level in the static crystal's bands, which is crude at 10²¹ per cm³. Phonon drag and polarons are left out, and whether the crystal can be so doped or so heated isn't calculated.", "The remaining notes are on the crystal's structure and ground state.", "The ground state's two gaps alone don't show whether spin–orbit coupling has inverted the bands.", "Without spin–orbit coupling, the gap in r²SCAN+rVV10 of a compound of Pb, Bi or Po can be far wider than the real one, as it is in PbTe and Bi₂Te₃.", "With spin–orbit coupling a gap in r²SCAN+rVV10 is usually too narrow, unless the bands are inverted, so it needn't be nearer the real one than the gap without."], "caution": "Some of these results are doubtful; see the notes after them.", "values": {"net_doping_per_cm3": [1e+18, 1e+19, 1e+20, 1e+21], "seebeck_coefficient_microvolt_per_K": {"300 K": [-338, -197, -43, null], "600 K": [126, -87, -91, null], "900 K": [109, 58, -124, null]}, "seebeck_coefficient_with_scattering_by_density_of_states_microvolt_per_K": {"300 K": [-261, -172, -21, null], "600 K": [-63, -153, -50, null], "900 K": [-90, -103, -72, null]}, "seebeck_coefficient_by_axis_microvolt_per_K": {"a": {"300 K": [-344, -199, -43, null], "600 K": [74, -117, -89, null], "900 K": [63, 14, -121, null]}, "c": {"300 K": [-125, -106, null, null], "600 K": [503, 462, -219, null], "900 K": [388, 380, -200, null]}}, "conductivity_over_relaxation_time_1e18_per_ohm_m_s": {"300 K": [0.086, 0.76, 5.8, null], "600 K": [0.83, 0.98, 5.5, null], "900 K": [2.8, 2.8, 5.5, null]}, "conductivity_over_relaxation_time_by_axis_1e18_per_ohm_m_s": {"a": {"300 K": [0.13, 1.1, 8.6, null], "600 K": [1.1, 1.4, 8.2, null], "900 K": [3.6, 3.6, 7.9, null]}, "c": {"300 K": [0.0073, 0.043, null, null], "600 K": [0.3, 0.15, 0.17, null], "900 K": [1.2, 0.98, 0.58, null]}}, "undoped_seebeck_coefficient_microvolt_per_K": {"300 K": 194, "600 K": 156, "900 K": 114}, "undoped_seebeck_coefficient_with_scattering_by_density_of_states_microvolt_per_K": {"300 K": 219, "600 K": -45, "900 K": -88}, "undoped_seebeck_coefficient_by_axis_microvolt_per_K": {"a": {"300 K": 164, "600 K": 103, "900 K": 68}, "c": {"300 K": 613, "600 K": 501, "900 K": 389}}, "undoped_conductivity_over_relaxation_time_1e18_per_ohm_m_s": {"300 K": 0.038, "600 K": 0.84, "900 K": 2.8}, "undoped_conductivity_over_relaxation_time_by_axis_1e18_per_ohm_m_s": {"a": {"300 K": 0.053, "600 K": 1.1, "900 K": 3.6}, "c": {"300 K": 0.0079, "600 K": 0.33, "900 K": 1.2}}, "undoped_carriers_of_each_sign_per_cm3": {"300 K": 1.6e+17, "600 K": 5.2e+18, "900 K": 2.2e+19}, "fermi_level_above_the_conduction_band_bottom_eV": {"300 K": [-0.05, 0.01, 0.17, null], "600 K": [-0.07, -0.03, 0.16, null], "900 K": [-0.04, -0.02, 0.13, 0.5]}, "conductivity_mass_in_electron_masses": {"300 K": [0.35, 0.37, 0.49, null], "600 K": [0.42, 0.43, 0.51, null], "900 K": [0.49, 0.49, 0.55, null]}, "seebeck_mass_in_electron_masses": {"300 K": [0.45, 0.44, 0.31, null], "600 K": [0.39, 0.38, 0.35, null], "900 K": [0.4, 0.4, 0.44, null]}, "highest_power_factor_over_relaxation_time_1e10_W_per_m_K2_s": {"300 K": null, "600 K": 39, "900 K": null}, "doping_at_that_power_factor_per_cm3": {"300 K": null, "600 K": 8e+20, "900 K": null}, "seebeck_coefficient_at_that_power_factor_microvolt_per_K": {"300 K": null, "600 K": -111, "900 K": null}, "with_a_coefficient_of_at_least_100_microvolt_per_K": {"highest_power_factor_over_relaxation_time_1e10_W_per_m_K2_s": {"300 K": 3.0}, "doping_at_that_power_factor_per_cm3": {"300 K": 1e+19}, "seebeck_coefficient_at_that_power_factor_microvolt_per_K": {"300 K": -173}}, "gap_of_these_bands_eV": 0.19}, "structure": {"cell": {"a": 4.282, "c": 62.696}, "sites": [["Bi", "6c", 0, 0, 0.4475], ["Ge", "3a", 0, 0, 0], ["Ge", "6c", 0, 0, 0.2795], ["Te", "6c", 0, 0, 0.0803], ["Te", "6c", 0, 0, 0.191], ["Te", "6c", 0, 0, 0.3602]], "relaxed_in": "r²SCAN+rVV10", "starting_structure": "a guess, made by putting other elements into another crystal's structure, and relaxing or resizing it with learned potentials"}, "ground_state": {"method": "r²SCAN+rVV10", "program": "dft", "energy_above_hull_meV_per_atom": 43, "magnetic_order": "none"}, "notes_on_the_results": {"notes": ["The bands are r²SCAN's, corrected by a fit to HSE06's own levels at 34 k-points. Near the edges the fit misses a point that is left out of it by about 6 meV, on average.", "The bands have a gap of 0.19 eV, against a gap of 0.07 eV in r²SCAN with spin–orbit coupling. HSE06 was made self-consistent on a thin k-mesh, which can widen a narrow gap by about 0.05 eV.", "The sums count the calculated bands' states within 1.2 eV of the band edges, with BoltzTraP2's limit on the Fermi function's argument (fd._FD_XMAX) set to 60. For the second set, our script finds the mean squared velocity at each energy in bins of 0.005 meV, on up to eight randomly shifted k-meshes.", "BoltzTraP2 interpolated the bands from 1,904 k-points that symmetry leaves distinct, and misses further points near the edges by about 1 meV. The crystal's lattice planes lie up to 20.9 Å apart, so each k-point near a band edge was put on a line of 16 across the zone, at right angles to those planes. As a check, the sums were repeated with lines of half as many, and with a Fourier series that is smoother from one line to the next, and on a coarser mesh of the interpolated bands, each time with other random shifts. That changes the given tables of Seebeck coefficients and conductivities by 3% or less, with a coefficient's size taken as at least 86 μV/K and at most 500. Any that it changes by over 5%, or doesn't give, is null, as is an axis's coefficient wherever its conductivity is. So is any mass or power factor that rests on one, or itself changes by over 10%, or whose best doping isn't settled. The values along an axis are null wherever it conducts under 2% as well as the best, since the fit's errors of a few meV can exceed the bands' own dispersion along it.", "The undoped crystal's own electrons and holes change the coefficient by 10 μV/K or more up to 10¹⁸ per cm³ at 300 K, up to 10¹⁹ at 600 K and up to 10²⁰ at 900 K, and the second set's often at heavier doping and lower temperature too. Those values, of which some even have their sign reversed, hang on the gap, and on giving electrons and holes the same relaxation time.", "The undoped values hang on the gap, and the coefficient above all on the assumption that electrons and holes have the same relaxation time. At 600 and 900 K the two sets disagree even in its sign, so the bands alone don't settle it.", "A Seebeck coefficient is also null where the Fermi level would lie over 0.5 eV beyond the gap, which wasn't calculated.", "The values without an axis are for grains of all orientations side by side. It can conduct under 5% as well along c as it does at best, so the coefficient there is of little use, and a few carriers of the other sign can set it.", "The highest power factor is sought among the dopings of 10¹⁷ to 10²¹ per cm³ that give the coefficient the carriers' own sign, and leave the Fermi level within 0.5 eV of the gap. At 600 K it is still rising at one of those limits."]}, "run_times": {"this_property": ["r²SCAN single point, 2 runs (11 atoms): 11 s (49 k-points) and 14 s (169 k-points) on 4 vCPUs (AMD EPYC).", "r²SCAN single point with band energies (11 atoms, 100 k-points, bands at 49 k-points): 7 s on 16 vCPUs (AMD EPYC).", "r²SCAN single point with band energies (11 atoms, 100 k-points, bands at 28 k-points): 21 s on 4 vCPUs (AMD EPYC).", "r²SCAN+SOC single point with band energies, 7 runs (11 atoms, 64 k-points): from 13 s (bands at 4 k-points) to 33 s (bands at 55 k-points) on 16 vCPUs (AMD EPYC), summing to 3.1 min.", "Gaussian-process model of a hybrid's correction to the bands, 3 runs: 1 to 2 s each on 4 vCPUs (AMD EPYC), summing to 4 s.", "HSE06+SOC single point with band energies, 3 runs (11 atoms, 16 k-points, light settings): from 83 s (bands at 9 k-points) to 1.8 min (bands at 12 k-points) on 32 vCPUs (AMD EPYC), summing to 4.8 min.", "r²SCAN+SOC single point with band energies, 20 runs (11 atoms, 64 k-points): from 34 s to 3.7 min (both of those: bands at 85 k-points) on 16 vCPUs (Intel Xeon), summing to 30 min.", "BoltzTraP2, band interpolation and Boltzmann transport, 4 runs (11 atoms, 11 bands): from 57 s (960 irreducible k-points) to 2.2 min (1,904 irreducible k-points) on 4 vCPUs (AMD EPYC), summing to 6.9 min.", "Together these used 12 vCPU-hours."]}}